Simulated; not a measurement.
{"series": "The ions of CuH₂₋ₙ(dmap)ₙ, in the gas", "what_changes": "the number of H ligands that dmap replaces, n", "about": "These values are gathered from the members' own records, and the series may have further members that aren't given here. A pair of members is compared in the methods that have both. The methods disagree on it if two put it in opposite orders, each by more than any stated margin, and it's otherwise too close to tell if one is within that margin. Signs are counted likewise. A percentage is null where the mean size is within the margin. Agreement between methods doesn't show that they're right.", "quantities": [{"quantity": "the vertical ionisation energy, in eV", "methods_and_checks": ["Single points in PySCF, in a triple-zeta basis with diffuse functions (quadruple zeta for CCSD(T)), on ωB97X-D3(BJ) structures, with a shared spin–orbit shift and, unless the value is vertical, zero-point energy. A member may never have been made. The check that follows covers only the members that are marked as within it. On 24 measured vertical ionisation energies of transition metals' compounds (d⁰ and d¹⁰ halides and oxides, metallocenes and two carbonyls), ωB97M-V is off by a mean of 0.22 eV (2.3%), which passes the limit of 5% that was set beforehand, as do its trends."], "members": [{"member": "CuH2", "note": "In ωB97M-V, CuH2⁺ at the neutral's structure is a mixture of spins (⟨S²⟩ is 0.30, against 0.00 for a pure singlet), and no energy is corrected for that.", "ωB97M-V": 9.87, "PBE0-D3(BJ)": 9.85, "r²SCAN-D4": 9.83, "B2GP-PLYP-D3(BJ)": 9.25, "CCSD(T)": 9.54}, {"member": "CuH(dmap)", "ωB97M-V": 8.41, "PBE0-D3(BJ)": 8.21, "r²SCAN-D4": 7.99, "B2GP-PLYP-D3(BJ)": 8.59}, {"member": "Cu(dmap)2", "note": "ωB97M-V lies 0.35 eV outside the other functionals' range for this value, so the main value is unsure. In smaller compounds of transition metals where it did so, CCSD(T) usually lay towards the others.", "ωB97M-V": 7.2, "PBE0-D3(BJ)": 6.85, "r²SCAN-D4": 6.31, "B2GP-PLYP-D3(BJ)": 6.32}], "agreement": {"margin": 0.05, "all methods": {"on_each_member's_sign": {"agree": 3, "disagree": 0}, "on_each_pair's_order": {"agree": 3, "disagree": 0}}, "PBE0-D3(BJ) against ωB97M-V": {"on_each_member's_sign": {"agree": 3, "disagree": 0}, "on_each_pair's_order": {"agree": 3, "disagree": 0}, "mean_difference": -0.19, "mean_absolute_difference_as_percent_of_the_mean_size": 2.2, "mean_absolute_difference_in_changes_between_members_as_percent_of_their_mean_size": 12.4}, "r²SCAN-D4 against ωB97M-V": {"on_each_member's_sign": {"agree": 3, "disagree": 0}, "on_each_pair's_order": {"agree": 3, "disagree": 0}, "mean_difference": -0.45, "mean_absolute_difference_as_percent_of_the_mean_size": 5.3, "mean_absolute_difference_in_changes_between_members_as_percent_of_their_mean_size": 31.8}, "B2GP-PLYP-D3(BJ) against ωB97M-V": {"on_each_member's_sign": {"agree": 3, "disagree": 0}, "on_each_pair's_order": {"agree": 3, "disagree": 0}, "mean_difference": -0.44, "mean_absolute_difference_as_percent_of_the_mean_size": 6.6, "mean_absolute_difference_in_changes_between_members_as_percent_of_their_mean_size": 39.7}}}, {"quantity": "the adiabatic ionisation energy, in eV", "methods_and_checks": ["Single points in PySCF, in a triple-zeta basis with diffuse functions (quadruple zeta for CCSD(T)), on ωB97X-D3(BJ) structures, with a shared spin–orbit shift and, unless the value is vertical, zero-point energy. A member may never have been made. Each ion has the lowest form that any start reached. Other isomers weren't searched for, and may lie lower. The check that follows covers only the members that are marked as within it. On 23 measured adiabatic ionisation energies of transition metals' compounds (small oxides, carbonyls, Cp compounds and three monofluorides), ωB97M-V is off by a mean of 0.22 eV (2.9%), which passes the limit of 5% that was set beforehand, as do its trends."], "members": [{"member": "CuH2", "note": "CuH2⁺ has 1 new H–H contact at a bonding distance (0.78 Å). So this value isn't comparable with an intact ion's. The double hybrid lies 0.69 eV outside the other functionals' range for this value. Either side may be wrong, as where one determinant describes a species badly.", "ωB97M-V": 6.65, "PBE0-D3(BJ)": 6.82, "r²SCAN-D4": 7.33, "B2GP-PLYP-D3(BJ)": 5.95, "CCSD(T)": 6.52}, {"member": "CuH(dmap)", "note": "CuH(dmap)⁺ has 1 stretched or broken Cu–H bond (2.82 Å) and 1 new O–H contact at a bonding distance (0.97 Å). So this value isn't comparable with an intact ion's.", "ωB97M-V": 5.18, "PBE0-D3(BJ)": 5.31, "r²SCAN-D4": 5.8, "B2GP-PLYP-D3(BJ)": 4.61}, {"member": "Cu(dmap)2", "ωB97M-V": 6.72, "PBE0-D3(BJ)": 6.48, "r²SCAN-D4": 5.99, "B2GP-PLYP-D3(BJ)": 6.02}], "agreement": {"margin": 0.05, "all methods": {"on_each_member's_sign": {"agree": 3, "disagree": 0}, "on_each_pair's_order": {"agree": 2, "disagree": 1}}, "PBE0-D3(BJ) against ωB97M-V": {"on_each_member's_sign": {"agree": 3, "disagree": 0}, "on_each_pair's_order": {"agree": 2, "disagree": 1}, "mean_difference": 0.02, "mean_absolute_difference_as_percent_of_the_mean_size": 2.9, "mean_absolute_difference_in_changes_between_members_as_percent_of_their_mean_size": 26.6}, "r²SCAN-D4 against ωB97M-V": {"on_each_member's_sign": {"agree": 3, "disagree": 0}, "on_each_pair's_order": {"agree": 2, "disagree": 1}, "mean_difference": 0.19, "mean_absolute_difference_as_percent_of_the_mean_size": 10.9, "mean_absolute_difference_in_changes_between_members_as_percent_of_their_mean_size": 91.6}, "B2GP-PLYP-D3(BJ) against ωB97M-V": {"on_each_member's_sign": {"agree": 3, "disagree": 0}, "on_each_pair's_order": {"agree": 3, "disagree": 0}, "mean_difference": -0.657, "mean_absolute_difference_as_percent_of_the_mean_size": 10.6, "mean_absolute_difference_in_changes_between_members_as_percent_of_their_mean_size": 8.4}}}, {"quantity": "the adiabatic electron affinity, in eV", "methods_and_checks": ["Single points in PySCF, in a triple-zeta basis with diffuse functions (quadruple zeta for CCSD(T)), on ωB97X-D3(BJ) structures, with a shared spin–orbit shift and, unless the value is vertical, zero-point energy. A member may never have been made. Each ion has the lowest form that any start reached. Other isomers weren't searched for, and may lie lower. The check that follows covers only the members that are marked as within it. On 36 measured adiabatic electron affinities of transition metals' compounds (mostly oxides and carbonyls, with only two halides), ωB97M-V is off by a mean of 0.20 eV (9.8%), which passes the limit of 12% that was set beforehand, as do its trends."], "members": [{"member": "CuH2", "note": "The double hybrid lies 0.67 eV outside the other functionals' range for this value. Either side may be wrong, as where one determinant describes a species badly.", "ωB97M-V": 2.49, "PBE0-D3(BJ)": 2.37, "r²SCAN-D4": 2.33, "B2GP-PLYP-D3(BJ)": 3.16, "CCSD(T)": 2.59}, {"member": "CuH(dmap)", "ωB97M-V": 1.74, "PBE0-D3(BJ)": 1.6, "r²SCAN-D4": 1.56, "B2GP-PLYP-D3(BJ)": 2.32}, {"member": "Cu(dmap)2", "note": "Cu(dmap)2⁻ has 2 stretched or broken Cu–N bonds (3.05, 3.90 Å). So this value isn't comparable with an intact ion's.", "ωB97M-V": 0.94, "PBE0-D3(BJ)": 0.79, "r²SCAN-D4": 0.7, "B2GP-PLYP-D3(BJ)": 1.43}], "agreement": {"margin": 0.05, "all methods": {"on_each_member's_sign": {"agree": 3, "disagree": 0}, "on_each_pair's_order": {"agree": 3, "disagree": 0}}, "PBE0-D3(BJ) against ωB97M-V": {"on_each_member's_sign": {"agree": 3, "disagree": 0}, "on_each_pair's_order": {"agree": 3, "disagree": 0}, "mean_difference": -0.137, "mean_absolute_difference_as_percent_of_the_mean_size": 7.9, "mean_absolute_difference_in_changes_between_members_as_percent_of_their_mean_size": 1.9}, "r²SCAN-D4 against ωB97M-V": {"on_each_member's_sign": {"agree": 3, "disagree": 0}, "on_each_pair's_order": {"agree": 3, "disagree": 0}, "mean_difference": -0.193, "mean_absolute_difference_as_percent_of_the_mean_size": 11.2, "mean_absolute_difference_in_changes_between_members_as_percent_of_their_mean_size": 5.2}, "B2GP-PLYP-D3(BJ) against ωB97M-V": {"on_each_member's_sign": {"agree": 3, "disagree": 0}, "on_each_pair's_order": {"agree": 3, "disagree": 0}, "mean_difference": 0.58, "mean_absolute_difference_as_percent_of_the_mean_size": 33.7, "mean_absolute_difference_in_changes_between_members_as_percent_of_their_mean_size": 11.6}}}, {"quantity": "the peak of the total cross section for ionisation by electrons, in Å²", "methods_and_checks": ["The binary-encounter-Bethe (BEB) model, on PySCF's Hartree–Fock orbitals with its threshold moved to DFT's ionisation energy, or on G₀W₀'s levels from ωB97X-D3(BJ). Both have core potentials beyond Ne. On 1 measured peak cross section of a transition metal's compound, BEB on Hartree–Fock's levels is off by 0.30 Å² (2.0%), but that is too few to judge."], "members": [{"member": "CuH2", "BEB on Hartree–Fock's levels": 4.01, "BEB on G₀W₀'s levels": 4.37}, {"member": "CuH(dmap)", "BEB on Hartree–Fock's levels": 18.7, "BEB on G₀W₀'s levels": 21.1}, {"member": "Cu(dmap)2", "BEB on Hartree–Fock's levels": 34.5, "BEB on G₀W₀'s levels": 40.6}], "agreement": {"BEB on G₀W₀'s levels against BEB on Hartree–Fock's levels": {"on_each_member's_sign": {"agree": 3, "disagree": 0}, "on_each_pair's_order": {"agree": 3, "disagree": 0}, "mean_difference": 2.95, "mean_absolute_difference_as_percent_of_the_mean_size": 15.5, "mean_absolute_difference_in_changes_between_members_as_percent_of_their_mean_size": 18.8}}}, {"quantity": "the mean static electronic polarisability, in Å³", "methods_and_checks": ["ωB97M-V without its VV10 term, in PySCF, with all electrons in x2c-TZVPPall and diffuse functions. The polarisability is the electronic part alone, from the dipole in small static fields. The check that follows covers only the members that are marked as within it. On 16 measured polarisabilities (of hydrides, halides, three metallocenes and OsO4), ωB97M-V is off by a mean of 0.31 Å³ (3.6%), which passes the limit of 6% that was set beforehand, as do its trends."], "members": [{"member": "CuH2", "ωB97M-V": 5.31}, {"member": "CuH(dmap)", "ωB97M-V": 15.6}, {"member": "Cu(dmap)2", "ωB97M-V": 26.0}]}]}